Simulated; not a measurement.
{"formula": "Ba12PtAu5", "space_group": "C2/m", "property": "relaxed structure and formation energy", "method": {"name": "r²SCAN+rVV10", "program": "our DFT code", "known_error": "On layered crystals in our tests, it missed measured formation enthalpies by 0.08 eV per atom and volumes by 1.9% on average. Its competing phases and elements may have used any of our builds. Put on one zero, their energies agreed within 0.13 meV per atom in nine of ten, but about one magnetic run in fifty ended in another state."}, "notes": ["A learned potential took the relaxation's first steps, and DFT finished it. No distortion of lower symmetry was looked for, except any that an order of spins or orbitals brings, so the crystal may be unstable against one.", "The values with spin–orbit coupling rest on a further run, with no atom moved and the spins started along c. All the others leave it out. In our tests on six compounds, our DFT code and VASP differed by 0.01 eV per atom on average in the coupling's effect on the formation energy.", "The hull is built from a list of measured and predicted phases of these elements, in the same method. Most of those were relaxed by a learned potential and then loosely by DFT, which in a few left the potential's cell as it was.", "In our tests the cohesive energies of 22 transition metals missed by 0.4 eV per atom on average, and a compound carries its elements' errors in proportion.", "The states at the Fermi level are averaged over about 0.1 eV.", "A label such as Ba1 counts that element's sites, in the structure's order.", "The formation energy is relative to bcc Ba, fcc Pt and fcc Au.", "Our list of phases has no other structure of this formula, so none was compared.", "r²SCAN+rVV10 can give a metal moments that are too large, or that the real one lacks, and can choose the wrong order."], "caution": "Some of these results are doubtful; see the notes after them.", "structure": {"cell": {"a": 8.11, "b": 14.044, "c": 15.209, "beta": 100.22}, "sites": [["Ba", "4i", 0.1272, 0, 0.3818], ["Ba", "4i", 0.2818, 0, 0.8844], ["Ba", "8j", 0.1987, 0.1601, 0.1155], ["Ba", "8j", 0.1264, 0.3335, 0.3785], ["Pt", "2a", 0, 0, 0], ["Au", "2d", 0, 0.5, 0.5], ["Au", "4g", 0, 0.3333, 0], ["Au", "4h", 0, 0.168, 0.5]], "relaxed_in": "r²SCAN+rVV10", "before_relaxation": {"source": "a calculated one from the Alexandria database", "space_group": "C2/m", "cell": {"a": 8.167, "b": 14.478, "c": 15.379, "beta": 90.09}, "sites": [["Ba", "4i", 0.163, 0, 0.3845], ["Ba", "4i", 0.3226, 0, 0.8879], ["Ba", "8j", 0.158, 0.1599, 0.1127], ["Ba", "8j", 0.1642, 0.3335, 0.3831], ["Pt", "2a", 0, 0, 0], ["Au", "2d", 0, 0.5, 0.5], ["Au", "4g", 0, 0.3327, 0], ["Au", "4h", 0, 0.1673, 0.5]]}}, "values": {"formation_energy_eV_per_atom": -0.537, "energy_above_hull_meV_per_atom": 19, "cohesive_energy_eV_per_atom": 3.42, "band_gap_eV": 0.0, "states_at_fermi_level_per_eV_per_atom": 0.79, "unenhanced_sommerfeld_coefficient_mJ_per_K2_per_mol_of_atoms": 1.85, "density_g_per_cm3": 5.51, "volume_Å3_per_atom": 47.35, "magnetic_order": "ferromagnetic", "kind_of_order_is_decided_in_this_method": false, "net_moment_μB_per_formula_unit": 1.07, "formation_energy_with_spin_orbit_eV_per_atom": -0.527, "band_gap_with_spin_orbit_eV": 0.0, "dimensions_of_bonding": 2, "is_polar": false, "nearest_neighbours_Å": {"Ba–Pt": 3.12, "Ba–Au": 3.23}, "neighbours": {"Ba1 and Ba4": "3 Au at 3.23 to 3.26 Å", "Ba2 and Ba3": "1 Pt at 3.12 Å and 2 Au at 3.25 to 3.26 Å", "Pt": "6 Ba at 3.12 Å [octahedron]", "Au1, Au2 and Au3": "6 Ba at 3.23 to 3.26 Å [octahedron, angles 83 to 94°]"}, "lowest_mixture_of_other_formulas": [{"formula": "Ba3Au2", "space_group": "R-3", "share_of_atoms": 0.556, "formation_energy_eV_per_atom": -0.629, "structure_is_from": "the Materials Project"}, {"formula": "Ba3Au", "space_group": "P6_322", "share_of_atoms": 0.222, "formation_energy_eV_per_atom": -0.397, "structure_is_from": "our own calculations"}, {"formula": "Ba3Pt", "space_group": "R-3", "share_of_atoms": 0.222, "formation_energy_eV_per_atom": -0.534, "structure_is_from": "our own calculations"}], "energy_above_that_mixture_meV_per_atom": 19}, "notes_on_the_results": {"notes": ["A rougher run with slight opposed spins ended close enough in energy to parallel spins that those may not be the lowest, so the kind of order isn't decided.", "The strongest bonds, judged by their lengths, form layers, and the shortest contact between those is Ba–Ba at 4.76 Å.", "Its states at the Fermi level have no value with spin–orbit coupling, since the ground state and the further runs with it and without it don't all have the same net moment, which may or may not be the coupling's doing."]}, "run_times": {"relaxation_and_ground_state": ["The learned potential PET-MAD, first guess at the structure, which DFT may not use (18 atoms): 14 s on 4 vCPUs (Intel Xeon).", "Our DFT code, r²SCAN+rVV10 single point, 12 runs (18 atoms): from 12 s (45 k-points, light settings) to 1.9 min (45 k-points, spin-polarised, light settings) on 16 vCPUs, summing to 11 min.", "Our DFT code, r²SCAN+rVV10 relaxation, 6 runs (18 atoms): from 32 s (48 k-points, 5 steps) to 3.6 min (48 k-points, spin-polarised, 8 steps) on 16 vCPUs (AMD EPYC), summing to 11 min.", "Our DFT code, r²SCAN+rVV10 single point with band energies (18 atoms, 135 k-points, bands at 103 k-points, spin-polarised): 3.8 min on 16 vCPUs (AMD EPYC).", "Our DFT code, r²SCAN+rVV10 single point with density of states (18 atoms, 24 k-points, 192-point k-mesh for the density of states, spin-polarised): 67 s on 16 vCPUs (AMD EPYC).", "Our DFT code, r²SCAN+rVV10+SOC single point with density of states (18 atoms, 24 k-points, 192-point k-mesh for the density of states): 5.0 min on 16 vCPUs (AMD EPYC).", "Together these used 8.4 vCPU-hours."]}}